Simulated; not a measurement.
{"formula": "Sr2CaPd9", "space_group": "R-3m", "property": "optical response and colour of a metal", "method": {"name": "r²SCAN", "program": "dft", "known_error": "In our tests on 21 metals, its reflectance near 633 nm missed the measured one by 4 percentage points in the median, but by 19 to 28 in copper, TiN and AuAl₂, and in an earlier test by 38 in VN."}, "notes": ["The spectrum is that of independent particles, without local fields or spin–orbit coupling. The free electrons' damping isn't calculated, but taken as 0.1 eV. The transitions between bands are smeared by 0.1 eV, and their lifetimes, which would smooth peaks and dips, are left out.", "A reflectance is a flat surface's at normal incidence, and the colour is that of its mirror reflection in daylight. They and ε are means over polarisations. The film is free-standing and has that mean ε, and the sunlight is AM1.5G. The sphere is far smaller than the wavelength, and a value for a range is a mean over photon energy.", "The lowest plasmon is taken as the first energy at which ε₁ rises through zero with an ε₂ under 2, or under 5 if that zero is sharp. The strongest peak of energy loss can lie far higher. Over 8 eV ε₁ often grazes zero, so the plasmon can be many eV wide, and another zero could have counted. Its energy hasn't been tested against measurement."], "structure": {"cell": {"a": 5.41, "c": 27.008}, "sites": [["Sr", "6c", 0, 0, 0.1392], ["Ca", "3a", 0, 0, 0], ["Pd", "3b", 0, 0, 0.5], ["Pd", "6c", 0, 0, 0.3327], ["Pd", "18h", 0.1662, 0.8338, 0.2508]], "relaxed_in": "r²SCAN", "starting_structure": "a calculated one from the Alexandria database"}, "values": {"unscreened_plasma_energy_of_free_electrons_eV": 2.98, "least_unscreened_plasma_energy_over_polarisations_eV": 2.29, "polarisation_of_plasmon_and_onset": "across c", "lowest_plasmon_eV": 8.91, "interband_onset_eV": null, "reflectance_percent": {"450 nm": 51, "550 nm": 57, "633 nm": 58, "650 nm": 58}, "permittivity_at_633_nm": {"ε1": -5.3, "ε2": 19}, "interband_ε2": {"0.5 eV": 48, "0.75 eV": 36, "1 eV": 45, "1.25 eV": 35, "1.5 eV": 25, "2 eV": 19, "3 eV": 9.5, "5 eV": 5.1}, "plasmonic_quality_−ε1/ε2_at_633_nm": 0.27, "colour_CIELAB": {"L*": 80, "a*": -1, "b*": 6, "C*": 6}, "sunlight_absorbed_by_an_opaque_piece_percent": 40, "daylight_through_a_10_nm_film_percent": 28, "width_of_hyperbolic_range_eV": 0.0, "absorption_of_a_small_sphere_in_water_um2_per_um3": {"400 to 700 nm": 21, "700 to 1350 nm": 5.3}, "mean_interband_ε2_from_800_to_2500_nm": 37}, "ground_state": {"method": "r²SCAN", "program": "dft", "energy_above_hull_meV_per_atom": 28, "magnetic_order": "none"}, "notes_on_the_results": {"notes": ["The free electrons' plasma energy is 2.98 eV (3.3 across c and 2.3 along c). The plasmon is given for light polarised across c, where the crystal conducts best. That polarisation's ε₁ first rises through zero at 0.67 eV, but with an ε₂ of 39 that is too damped to count as a plasmon. The lowest zero that is sharp, or has little loss, is the plasmon at 8.91 eV.", "For light polarised across c, the ε₂ of the transitions between bands is already over 1 at 0.3 eV, the lowest energy that is looked at, so no onset is given. A clear window, in which it stays under 1 just above the plasmon, is looked for only where the plasmon lies under 5 eV.", "At 633 nm, by axis, ε is −2.9 + 17i across c and −10 + 23i along c. Depending on the polarisation, it reflects 55% across c and 65% along c, a contrast of 10 points.", "The absorption of a small sphere of it in water has no strong, clear peak between 0.5 and 5 eV, but rises to 86 μm² per μm³ by 5 eV. The sphere's plasmon needs ε₁ near −3.5 and a small ε₂.", "From 0.90 eV to 1.32 eV, ε₁ is negative for one polarisation and positive for another. But to count as hyperbolic it has to be larger in size than ε₂ in both, and no such range is 0.05 eV wide. Within that stretch it comes nearest at 1.13 eV, where ε is −17 + 33i across c and 24 + 45i along c."]}, "run_times": {"this_property": ["r²SCAN single point with independent-particle optics (12 atoms, 256 k-points, 224 bands, k·p interpolation between the k-points): 2.4 min on 4 vCPUs (AMD EPYC)."]}}